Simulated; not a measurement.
{"conductor": "CuAl2 (θ phase)", "boundary": "Σ5 (310)[001] symmetric tilt boundary", "disorientation_deg": 36.9, "guest": "Zn in place of Cu", "series": ["The resistance that guests add to the Σ5 (310)[001] symmetric tilt boundary of CuAl2 (θ phase)", "The resistance that Zn adds to conductors' grain boundaries"], "method": "Landauer transmission at zero bias between two semi-infinite perfect crystals, from plane-wave PAW DFT in our DFT code, in r²SCAN, PBEsol and LAK (the meta-GGA of Lebeda, Aschebrock and Kümmel), all on one structure. The junction's potential comes from a slab of 162 atoms, with about 15 Å or more of each crystal, k-points that span 38 Å or more, a Gaussian smearing of 0.1 eV and no search for lower electronic states. Each crystal's potential comes from a bulk run of its own. The plane waves fade out smoothly around 450 eV in r²SCAN, 360 eV in PBEsol and 570 eV in LAK. The conductance per area, G, is averaged over the electrons' energies at 300 K, with the atoms at rest, and is summed over 1,503 inequivalent k-points in r²SCAN, which the program refined. With G₁ and G₂ the perfect crystals' ballistic conductances, the specific resistance is 1/G − (1/G₁ + 1/G₂)/2, a formula that takes the arriving electrons' directions to be randomised. 1 fΩ m² is 10⁻¹⁵ Ω m². Those sizes and methods are of the cell with 2.2 guests per nm². The clean boundary has the same cutoffs, in its own repeat.", "structure_found_by": "The clean boundary is flat, ordered and at 0 K. 829 trials on interatomic potentials, ranked by the learned potential PET-MAD, proposed its forms, at the crystal's own composition. r²SCAN relaxed the best in a periodic bicrystal, whose boundaries are about 13 Å apart, and this is the lowest that ended soundly, or the simplest that ties with it. It was then set between two perfect crystals at r²SCAN's lattice, which were held at the offset of that bicrystal's grains, and r²SCAN relaxed the 21 Å between them again, in a slab with about 7 Å or more of each. At 1.1 guests per nm², a learned potential proposed the guest's sites, r²SCAN relaxed 3 of them, and the lowest sound one was taken. Each denser cell starts from that site in a smaller repeat, with no new search, so it needn't be the lowest form at its coverage, and whether it would form wasn't calculated. Every cell was relaxed as a bicrystal with guests at one of its two boundaries, whose grains could part and slide, and then between perfect crystals as the clean one was. The guests are an ordered array, and not a random one. The dilute guest had no moment over 0.1 μB, so no cell has spin.", "tests": "On 15 ordered grain boundaries in 11 conductors, 25 Å of each crystal in the slab changed the resistance by at most 0.5%. Relaxing a region about 10 Å thicker around each of those boundaries changed its resistance by at most 2%. As a second code, SIESTA with TBtrans repeated 200 of our smaller ordered boundaries in PBEsol, on the same structures and by the same formula. Of those, 95 had a guest, and 183 were drawn at random. It gave no result on 2 more. Our DFT code's whole resistance differed from SIESTA's by a median 1.3%, and by at most 20%. In seven null tests, in which the guest was the host's own atom in a shaken supercell, the resistance came within 1.5% of the clean boundary's, and our margin for a real change is twice that. Without the refined run, what the guests add in the main method moved by a median 0.2% of the clean boundary's resistance, and by at most 3%, in 51 cells of 19 cases. A null test at copper's coherent twin was then 3.6% off, so without that run the margin is 7% at a boundary that reflects under a tenth.", "lab_check": "We found no usable measurement of what a known amount of an impurity adds to a boundary's resistance. On elemental metals' clean boundaries this method missed its lab check, as in earlier studies, since real polycrystals resisted up to several times as much.", "doubts": ["Some of these results are doubtful; see the notes after them."], "the_dilute_site": {"about": "In r²SCAN, PBEsol and RPBE, on r²SCAN's structures, scaled to each method's lattice, at a fixed length and at 0 K. A negative energy favours the boundary over the guest's lowest such site in the bulk. In 20 tests, twice the area moved such an energy by about 0.04 eV on average (3 to 6% of the mean size), and by 0.2 eV at most. The lab check above isn't of these energies.", "sort": "in place of Cu", "distance_from_the_boundary's_plane_A": 1.95, "segregation_energy_eV": {"r²SCAN": -0.02, "PBEsol": 0.0, "RPBE": -0.01}}, "by_coverage": [{"guests_per_nm2": 1.1, "guests'_spacing_along_their_rows_and_between_those_A": [9.6, 9.5], "doubts": ["Some of these results are doubtful; see the notes after them."], "results": {"r²SCAN": {"specific_resistance_fOhm_m2": 0.519, "conductance_per_fOhm_m2": 0.6254, "perfect_crystal's_ballistic_conductance_per_fOhm_m2": 0.926, "percent_of_channels_reflected": 32.5, "program's_estimate_of_the_k_sum's_error_in_the_conductance_percent": 0.7}, "PBEsol": {"specific_resistance_fOhm_m2": 0.467, "conductance_per_fOhm_m2": 0.661, "perfect_crystal's_ballistic_conductance_per_fOhm_m2": 0.956, "percent_of_channels_reflected": 30.9, "program's_estimate_of_the_k_sum's_error_in_the_conductance_percent": 0.6}, "LAK": {"specific_resistance_fOhm_m2": 0.539, "conductance_per_fOhm_m2": 0.6103, "perfect_crystal's_ballistic_conductance_per_fOhm_m2": 0.91, "percent_of_channels_reflected": 32.9, "program's_estimate_of_the_k_sum's_error_in_the_conductance_percent": 0.7}}, "clean_boundary's_specific_resistance_fOhm_m2": {"r²SCAN": 0.502, "PBEsol": 0.447, "LAK": 0.524}, "added_resistance_fOhm_m2": {"r²SCAN": 0.017, "PBEsol": 0.02, "LAK": 0.015}, "added_as_percent_of_the_clean": {"r²SCAN": 3, "PBEsol": 4, "LAK": 3}, "agreement": "The change is within our margin of 3% in some of the methods.", "in_r²SCAN": {"guest's_neighbours_within_1.25_times_its_shortest_bonds_A": {"Cu": [2.33, 2.44], "Al": [2.49, 2.61, 2.61, 2.63, 2.63, 2.64, 2.71]}, "widening_over_the_clean_boundary_A": 0.03, "grains'_slide_from_the_start_A": 0.02, "largest_change_in_a_distance_under_3.5_A_from_the_start_A": 0.03, "guest's_Bader_charge_e": -1.29}, "notes_on_the_results": {"doubts": ["In r²SCAN and PBEsol and LAK this cell or the clean one lacks the second, refined self-consistent run, so their difference is less sure."]}}, {"guests_per_nm2": 2.2, "guests'_spacing_along_their_rows_and_between_those_A": [4.8, 9.5], "doubts": ["Some of these results are doubtful; see the notes after them."], "results": {"r²SCAN": {"specific_resistance_fOhm_m2": 0.535, "conductance_per_fOhm_m2": 0.619, "perfect_crystal's_ballistic_conductance_per_fOhm_m2": 0.925, "percent_of_channels_reflected": 33.1, "program's_estimate_of_the_k_sum's_error_in_the_conductance_percent": 0.7}, "PBEsol": {"specific_resistance_fOhm_m2": 0.486, "conductance_per_fOhm_m2": 0.6528, "perfect_crystal's_ballistic_conductance_per_fOhm_m2": 0.956, "percent_of_channels_reflected": 31.7, "program's_estimate_of_the_k_sum's_error_in_the_conductance_percent": 0.7}, "LAK": {"specific_resistance_fOhm_m2": 0.554, "conductance_per_fOhm_m2": 0.6047, "perfect_crystal's_ballistic_conductance_per_fOhm_m2": 0.91, "percent_of_channels_reflected": 33.5, "program's_estimate_of_the_k_sum's_error_in_the_conductance_percent": 0.7}}, "clean_boundary's_specific_resistance_fOhm_m2": {"r²SCAN": 0.502, "PBEsol": 0.447, "LAK": 0.524}, "added_resistance_fOhm_m2": {"r²SCAN": 0.032, "PBEsol": 0.039, "LAK": 0.03}, "added_as_percent_of_the_clean": {"r²SCAN": 6, "PBEsol": 9, "LAK": 6}, "agreement": "All 3 methods with a value have it raise the resistance, by 6% to 9%.", "in_r²SCAN": {"guest's_neighbours_within_1.25_times_its_shortest_bonds_A": {"Cu": [2.35, 2.45], "Al": [2.49, 2.61, 2.61, 2.62, 2.63, 2.66, 2.69]}, "widening_over_the_clean_boundary_A": 0.07, "grains'_slide_from_the_start_A": 0.11, "largest_change_in_a_distance_under_3.5_A_from_the_start_A": 0.22, "guest's_Bader_charge_e": -1.26}, "notes_on_the_results": {"doubts": ["In r²SCAN and PBEsol and LAK this cell or the clean one lacks the second, refined self-consistent run, so their difference is less sure."]}}], "the_boundary": {"about": "In r²SCAN, for the clean boundary in the periodic bicrystal. A bond joins unlike atoms within 3.2 Å. An atom is disturbed if its neighbours lie, as a root mean square, over a tenth of the shortest bond from their places in either grain.", "lattice_constants_A": [6.001, 6.001, 4.8], "energy_J_m2": 0.273, "excess_volume_A3_per_A2": 0.07, "repeat's_area_A2": 45.5, "the_boundary's_plane_is": "a mirror", "disturbed_atoms_per_nm2": 22.0, "net_bonds_missing_per_nm2": 0.0, "shortest_distances_A": {"bicrystal": {"Al–Al": 2.64, "Al–Cu": 2.38, "Cu–Cu": 2.35}, "bulk": {"Al–Al": 2.7, "Al–Cu": 2.56, "Cu–Cu": 2.4}}}, "structure_at_2.2_guests_per_nm2": {"guest's_place_among_the_atoms_between_counted_from_0": 27, "repeat_in_the_plane_A": [[4.7997, 0.0, 0.0], [2.3999, 9.4891, 0.0]], "lower_crystal": {"fills_the_heights_below_A": 2.871, "vectors_A": [[4.7997, 0.0, 0.0], [-2.3999, 9.4891, 0.0], [-2.3999, 3.7956, 1.8978]], "atoms_A": [["Cu", 5.986, 8.522, 3.82], ["Cu", 8.386, 8.522, 3.82], ["Al", 4.786, 5.071, 5.977], ["Al", 7.186, 10.075, 5.458], ["Al", 4.786, 8.262, 6.062], ["Al", 7.186, 6.884, 5.373]]}, "atoms_between_A": [["Al", 4.786, 3.089, 3.481], ["Al", 4.786, 6.286, 3.549], ["Cu", 5.987, 8.527, 3.811], ["Cu", 3.586, 8.524, 3.815], ["Al", 2.387, 1.271, 4.084], ["Al", 2.386, 4.461, 4.168], ["Al", 2.383, 6.889, 5.354], ["Al", 4.787, 0.581, 5.464], ["Cu", 1.187, 2.816, 5.721], ["Cu", 3.586, 2.817, 5.726], ["Al", 4.782, 5.061, 5.96], ["Al", 4.783, 8.281, 6.053], ["Al", 2.393, 1.184, 7.296], ["Al", 2.386, 4.394, 7.324], ["Cu", 5.979, 6.644, 7.572], ["Cu", 3.582, 6.634, 7.592], ["Al", 2.389, 8.876, 7.873], ["Al", 4.789, 2.518, 7.965], ["Al", 4.802, 4.965, 9.068], ["Al", 4.784, 8.16, 9.24], ["Cu", 1.206, 0.883, 9.566], ["Cu", 3.596, 0.895, 9.576], ["Al", 2.37, 3.141, 9.69], ["Al", 2.348, 6.399, 9.778], ["Al", 4.823, 2.47, 11.088], ["Al", 2.438, 8.737, 11.14], ["Cu", 5.989, 4.749, 11.328], ["Zn", 3.538, 4.737, 11.4], ["Al", 4.889, 6.977, 11.71], ["Al", 2.44, 0.683, 11.886], ["Al", 4.9, 4.088, 13.384], ["Cu", 3.643, 8.372, 13.383], ["Cu", 6.05, 8.396, 13.398], ["Al", 4.861, 1.139, 13.406], ["Al", 2.404, 6.055, 13.457], ["Al", 2.492, 2.969, 13.675], ["Al", 2.45, 0.545, 14.966], ["Al", 4.841, 6.87, 15.036], ["Cu", 3.631, 4.673, 15.367], ["Cu", 1.274, 4.674, 15.39], ["Al", 2.447, 8.674, 15.652], ["Al", 4.847, 2.455, 15.708], ["Al", 2.451, 6.287, 16.922], ["Al", 2.45, 3.098, 17.02], ["Cu", 1.25, 0.831, 17.216], ["Cu", 3.645, 0.83, 17.221], ["Al", 4.849, 8.083, 17.496], ["Al", 4.849, 4.893, 17.613], ["Al", 4.848, 2.465, 18.795], ["Al", 2.448, 8.786, 18.883], ["Cu", 3.649, 6.544, 19.14], ["Cu", 6.047, 6.545, 19.144], ["Al", 2.446, 4.307, 19.421], ["Al", 2.447, 1.099, 19.475], ["Al", 4.847, 8.18, 20.69], ["Al", 4.847, 4.979, 20.779], ["Cu", 3.646, 2.735, 21.03], ["Cu", 1.248, 2.734, 21.031], ["Al", 4.846, 0.495, 21.293], ["Al", 2.447, 6.796, 21.38], ["Al", 2.446, 4.377, 22.581], ["Al", 2.447, 1.177, 22.664], ["Cu", 3.645, 8.428, 22.932], ["Cu", 6.047, 8.428, 22.934], ["Al", 4.845, 6.189, 23.198], ["Al", 4.846, 2.992, 23.27]], "upper_crystal": {"fills_the_heights_above_A": 23.877, "vectors_A": [[-4.7997, 0.0, 0.0], [2.3999, -9.4891, 0.0], [2.3999, -3.7956, 1.8978]], "atoms_A": [["Cu", 1.245, 0.833, 17.234], ["Cu", -1.155, 0.833, 17.234], ["Al", 2.445, 4.284, 19.392], ["Al", 0.045, -0.721, 18.872], ["Al", 2.445, 1.093, 19.476], ["Al", 0.045, 2.471, 18.787]]}}, "notes_on_the_results": {"doubts": ["Its disturbed atoms lie in separate layers, or spread over more than 9 Å, so it may include a fault beside the named boundary, and its values are those of the whole.", "In r²SCAN the guest hardly binds to this boundary, if at all, so it wouldn't gather there. Its site lies 1.9 Å from the plane."]}, "run_times": ["r²SCAN relaxation between two leads, in our DFT code (114 atoms): 16 s on one H200.", "r²SCAN relaxation of a bicrystal and its third vector, in our DFT code, 2 runs (84 to 168 atoms): 48 to 136 s each on 32 vCPUs (AMD EPYC 9755).", "r²SCAN relaxation of a bicrystal and its third vector, in our DFT code, 2 runs (84 to 168 atoms): 10 to 11 s each on one H100.", "r²SCAN relaxation between two leads, in our DFT code, 2 runs (114 to 228 atoms): 115 to 332 s each on 32 vCPUs (Intel Xeon, Intel Xeon 6975P-C).", "r²SCAN transmission in our DFT code, 2 runs (162 to 324 atoms): 82 to 536 s each on one H100.", "PBEsol transmission in our DFT code (324 atoms): 388 s on one H100.", "LAK transmission in our DFT code, 2 runs (162 to 324 atoms): 117 to 732 s each on one H100.", "PBEsol transmission in our DFT code, 2 runs (162 atoms): 914 to 2,645 s each on 32 vCPUs (AMD EPYC, AMD EPYC 9755).", "r²SCAN transmission in our DFT code (162 atoms): 2,099 s on 32 vCPUs (AMD EPYC).", "LAK transmission in our DFT code (162 atoms): 9,457 s on 32 vCPUs (Intel Xeon)."]}